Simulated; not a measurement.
{"material": "amorphous In₄₈Hf₂₄Sn₁₆W₁₂ oxide", "family": "amorphous oxide semiconductors", "design": {"base": "In", "second": "Sn", "second_percent": 16, "third": "W", "third_percent": 12, "fourth": "Hf", "fourth_percent": 24}, "nominal_atomic_percent": {"Hf": 8.33, "In": 16.67, "O": 65.28, "Sn": 5.56, "W": 4.17}, "method": "The learned potential PET-MAD-S 1.6 cooled 6 melts of about 100 atoms (starting temperature 3200 to 4400 K) at 70 to 290 K/ps, with its pressure corrected to DFT's, to 45% of their starting temperature, and then to 300 K in a few ps. r²SCAN+rVV10 then relaxed each glass's atoms and volume at 0 K. Springs kept the hot anions from pairing. So fast a quench leaves more disorder than a real glass has, and the composition may really crystallise or unmix. VASP then calculated the cells in r²SCAN+rVV10 at one k-point, without spin. A cell counts as relaxed if no force is over 0.15 eV/Å. A learned potential proposes how the ions follow a strain or a field, and directions in which it slides are pinned. That can leave one cell's modulus a fifth too high. The moduli are Voigt's averages, an upper bound. Neighbours are counted within 1.32 times the cation's usual distance to its three nearest anions, and their means are over the cations. The mean bond length averages each kind of bond's median. The formation energy is from the elements' crystals and molecules, whose runs had their own cutoff and k-meshes, with no correction. The electrons' responses are plain r²SCAN's. The spectrum is of independent electrons on a finer mesh, with the empty bands raised by HSE06's shift. Tauc's line is fitted where α is 30,000 to 200,000 per cm, and no gap is given where it ends well below the cells' lowest transitions. The index is at 633 nm, from ε∞ in a finite field, with that spectrum's dispersion.", "check_against_measurements": {"summary": "Against measurements on dense films and bulk glasses of oxides and oxynitrides, this method's mean error, and its root-mean-square error in a change, were: density 1% low and 5% (45 cases); Young's modulus 18% low and 21% (29 cases); index 1% high and 3% (34 cases); dielectric constant κ 3% low and 37% (76 cases); Tauc gap 13% low and 23% (31 cases, and 1 with no value). Over amorphous materials of all sorts, they were 1% high and 2% for 50 bond lengths, and 1% high and 13% for 53 coordination numbers. No formation energy or thermal conductivity was compared.", "properties": {"density": {"bar": "met", "least_change_taken_as_resolved": "12%"}, "Young's modulus": {"bar": "missed, with an error in a change of 21% (23% among films), against a bar of 11% and 64% for predicting no change", "least_change_taken_as_resolved": "26%"}, "refractive index": {"bar": "missed, with an error in a change of 4.1% among films, against a bar of 3.5% and 19% for predicting no change", "least_change_taken_as_resolved": "7%"}, "dielectric constant κ": {"bar": "missed, with an error in a change of 37% (45% among films), against a bar of 15% and 90% for predicting no change", "least_change_taken_as_resolved": "57%"}, "mean bond length": {"bar": "missed, with an error in a change of 2.7% among films, against a bar of 2% and 22% for predicting no change", "least_change_taken_as_resolved": "4%"}, "mean coordination number": {"bar": "missed, with an error in a change of 13% (15% among films), against a bar of 10% and 69% for predicting no change", "least_change_taken_as_resolved": "17%"}}}, "density_g_per_cm3": {"mean": 7.423, "standard_error": 0.081, "cells": 6}, "youngs_modulus_gpa": {"mean": 104.902, "standard_error": 3.433, "cells": 6}, "refractive_index": {"mean": 2.08, "standard_error": 0.016, "cells": 4}, "static_dielectric_constant": {"mean": 17.565, "standard_error": 1.038, "cells": 4}, "tauc_gap_ev": {"mean": 3.496, "standard_error": 0.116, "cells": 4}, "mean_coordination": {"mean": 5.837, "standard_error": 0.024, "cells": 6}, "mean_bond_length_angstrom": {"mean": 2.099, "standard_error": 0.003, "cells": 6}, "formation_energy_ev_per_atom": {"mean": -2.32, "standard_error": 0.012, "cells": 6}, "reuss_lower_bound_on_youngs_modulus_gpa": 80.608, "neighbours": {"Hf": {"O": {"number": 6.34, "median_distance_angstrom": 2.111}}, "In": {"O": {"number": 5.73, "median_distance_angstrom": 2.157}}, "O": {"Hf": {"number": 0.811, "median_distance_angstrom": 2.111}, "In": {"number": 1.465, "median_distance_angstrom": 2.157}, "Sn": {"number": 0.478, "median_distance_angstrom": 2.052}, "W": {"number": 0.35, "median_distance_angstrom": 1.889}}, "Sn": {"O": {"number": 5.667, "median_distance_angstrom": 2.052}}, "W": {"O": {"number": 5.48, "median_distance_angstrom": 1.889}}}, "spectrum": {"note": "Near and below the gap it includes the defect states that so fast a quench leaves.", "photon_energy_ev": [2.5, 3.0, 3.5, 4.0, 4.5, 5.0, 5.5, 6.0, 6.5], "epsilon_2": [0.0, 0.0, 0.034, 0.287, 0.812, 1.567, 2.315, 2.817, 3.221]}, "notes_on_the_results": {"remarks": ["1 of the 6 melts showed Bragg peaks at first, and ended amorphous only when cooled again, faster.", "HSE06's highest filled and lowest empty levels at Γ, which may be a defect's, lie 3.21, 3.50, 3.41, 3.15 eV apart in the cells. It puts the six levels on each side of the gap 1.08 eV further apart, on average, than r²SCAN does.", "Tauc's line is fitted to the cells' mean r²SCAN spectrum of independent electrons, raised by that much, where α is 30,000 to 200,000 cm⁻¹. α first reaches 10,000 cm⁻¹ at 3.75 eV and 100,000 cm⁻¹ at 4.65 eV.", "The cells' own indices are 2.051, 2.104, 2.054, 2.112, and those cells' mean density is 7.451 g/cm³."]}, "run_times": ["melt and quench on the learned potential PET-MAD-S 1.6 (with VASP's single points, to correct its pressure), 6 runs (98 to 103 atoms): 2,753 to 8,317 s each on 16 vCPUs (AMD EPYC).", "r²SCAN+rVV10 relaxation in VASP, 6 runs (98 to 103 atoms): 723 to 5,369 s each on 16 vCPUs (AMD EPYC, Intel Xeon).", "r²SCAN response to a field in VASP, 4 runs (98 to 103 atoms): 1,080 to 2,722 s each on 16 vCPUs (AMD EPYC, Intel Xeon).", "r²SCAN+rVV10 force constants in VASP, 4 runs (98 to 103 atoms): 865 to 1,079 s each on 16 vCPUs (AMD EPYC).", "r²SCAN+rVV10 elastic constants in VASP, 6 runs (98 to 103 atoms): 1,151 to 2,389 s each on 16 vCPUs (AMD EPYC, Intel Xeon).", "HSE06 levels in VASP, 4 runs (98 to 103 atoms): 258 to 331 s each on 16 vCPUs (AMD EPYC, Intel Xeon).", "r²SCAN optical spectrum in VASP, 4 runs (98 to 103 atoms): 1,848 to 3,591 s each on 16 vCPUs (AMD EPYC, Intel Xeon)."]}